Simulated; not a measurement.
{"material": "amorphous Al₀.₅Si₀.₅O₁.₂₇N₀.₃₂ on GaN", "family": "amorphous insulators on GaN and silicon carbide", "design": {"channel": "GaN", "host": "Al", "guest": "Si", "share": 0.5, "nitrogen": 0.2}, "what": "one periodic stack of amorphous Al₀.₅Si₀.₅O₁.₂₇N₀.₃₂ and GaN(0001), with two interfaces", "formula": "Al25Ga120H18N137O71Si25", "method": "Quenched from the melt with the learned potential PET-MAD, and partly relaxed in r²SCAN with the channel's inner planes held. The barriers use this stack's line-up, HSE06 edges for the channel, and dielectric-dependent PBE0 edges for the vibrating glass. The channel is two mirrored halves, whose backs are capped with hydrogen and face each other across a gap.", "check_against_measurements": {"summary": "Barriers for holes were compared with 18 photoemission values from three groups, mostly of simple oxides on GaN. A change of insulator within one group's values was 0.63 eV off, against 1.03 eV for predicting no change, but among the metal oxides alone it was hardly better than predicting no change. Barriers for electrons failed the same check (1.6 eV off, no better than no change), and oxynitrides, the interface's own dipole and the other properties are unchecked.", "properties": {"barrier for holes": {"bar": "missed, with an error in a change of 0.63 eV, where 0.5 was allowed and predicting no change gives 1.03", "least_change_taken_as_resolved": "0.65 eV"}}, "failed": {"barrier for electrons": "an error in a change of 1.63 eV, against a bar of 0.50 and 1.60 for predicting no change"}}, "known_limit": "Against 12 measured cases on GaN and SiC, ten of this method's conduction edges were within about 0.8 eV, as often high as low. MgO's was about 3 eV too low, and that of an oxide of Al and Ti 1.5 eV too high. So a change in the barrier for electrons between insulators was no better than predicting none.", "caveats": ["By our own rule, a cell is partly crystallised if its cations' strongest Bragg peak is over half a perfect crystal's. Glassy ones have 0.15 to 0.4 of it, and some lie between.", "The hybrid's gaps of these glasses can miss those of real films by about 2 eV either way. Silica's is 9.9 eV against a measured 8.9 (Afanas'ev and Stesmans, 2000), and MgO's barriers on GaN are 2.3 eV for holes and 0.1 for electrons, against a measured 1.2 and 2.8 (Supardan and colleagues, 2019)."], "against_photoemission": "This very pair wasn't compared. In the check's Al₂O₃ on GaN, the insulator's conduction edge over the channel's valence edge is 0.13 eV above the median of 3 series of measurements (whose values span 0.8 eV), and the barrier for holes is within 0.1 eV of the median of 2 series of measurements (whose values span 0.8 eV). In the check's Al₀.₆₄Ti₀.₃₆O₁.₆₈ on GaN, the insulator's conduction edge over the channel's valence edge is 1.55 eV above one group's measured value, and the barrier for holes is 0.66 eV above one group's measured value. In the check's SiO₂ on GaN, the barrier for holes is within 0.1 eV of the median of 2 series of measurements (whose values span 1.2 eV). Nitrogen moves the valence edge, and this design may miss by another amount.", "quench_ps": 13.8, "partly_crystallised": false, "strongest_bragg_peak_of_the_cations": 0.216, "barriers_ev": {"electrons": 2.536, "holes": 1.203}, "r2scan_gap_at_one_k_point_ev": 1.029, "largest_force_left_ev_angstrom": 0.083, "structure_from_learned_potential": {"lattice_angstrom": [[9.567, 5.524, 0.0], [-9.567, 5.524, 0.0], [0.0, 0.0, 47.318]], "sites_fractional": [["Ga", 0.9978, 0.4982, 0.5933], ["Ga", 0.1663, 0.8421, 0.5941], ["Ga", 0.0033, 0.0061, 0.5931], ["Ga", 0.1716, 0.3358, 0.5915], ["Ga", 0.3323, 0.6685, 0.596], ["Ga", 0.339, 0.1778, 0.5948], ["Ga", 0.5058, 0.5077, 0.5886], ["Ga", 0.6678, 0.8372, 0.5903], ["Ga", 0.4982, 0.9995, 0.5916], ["Ga", 0.6654, 0.3366, 0.5917], ["Ga", 0.8407, 0.675, 0.5958], ["Ga", 0.8316, 0.1689, 0.5927], ["N", 0.166, 0.6714, 0.582], ["N", 0.3338, 0.0058, 0.5805], ["N", 0.1707, 0.1688, 0.5792], ["N", 0.3358, 0.507, 0.5782], ["N", 0.4964, 0.8309, 0.579], ["N", 0.5017, 0.3389, 0.5781], ["N", 0.6752, 0.6736, 0.5787], ["N", 0.8362, 0.0061, 0.5795], ["N", 0.6657, 0.1662, 0.5785], ["N", 0.8353, 0.5065, 0.5798], ["N", 0.0026, 0.8384, 0.5792], ["N", 0.0015, 0.3324, 0.5795], ["Ga", 0.167, 0.6676, 0.5392], ["Ga", 0.3328, 0.0009, 0.5386], ["Ga", 0.1676, 0.1665, 0.5382], ["Ga", 0.3333, 0.5015, 0.5376], ["Ga", 0.4985, 0.832, 0.5379], ["Ga", 0.4998, 0.333, 0.5374], ["Ga", 0.6692, 0.6679, 0.5376], ["Ga", 0.8346, 0.0015, 0.538], ["Ga", 0.6667, 0.1664, 0.5377], ["Ga", 0.8337, 0.5017, 0.5386], ["Ga", 1.0, 0.8333, 0.5384], ["Ga", 0.0001, 0.333, 0.5381], ["N", 0.0, 0.5, 0.5246], ["N", 0.1667, 0.8333, 0.5246], ["N", 0.0, 0.0, 0.5246], ["N", 0.1667, 0.3333, 0.5246], ["N", 0.3333, 0.6667, 0.5246], ["N", 0.3333, 0.1667, 0.5246], ["N", 0.5, 0.5, 0.5246], ["N", 0.6667, 0.8333, 0.5246], ["N", 0.5, 0.0, 0.5246], ["N", 0.6667, 0.3333, 0.5246], ["N", 0.8333, 0.6667, 0.5246], ["N", 0.8333, 0.1667, 0.5246], ["Ga", 0.0, 0.5, 0.4832], ["Ga", 0.1667, 0.8333, 0.4832], ["Ga", 0.0, 0.0, 0.4832], ["Ga", 0.1667, 0.3333, 0.4832], ["Ga", 0.3333, 0.6667, 0.4832], ["Ga", 0.3333, 0.1667, 0.4832], ["Ga", 0.5, 0.5, 0.4832], ["Ga", 0.6667, 0.8333, 0.4832], ["Ga", 0.5, 0.0, 0.4832], ["Ga", 0.6667, 0.3333, 0.4832], ["Ga", 0.8333, 0.6667, 0.4832], ["Ga", 0.8333, 0.1667, 0.4832], ["N", 0.1667, 0.6667, 0.4697], ["N", 0.3333, 1.0, 0.4697], ["N", 0.1667, 0.1667, 0.4697], ["N", 0.3333, 0.5, 0.4697], ["N", 0.5, 0.8333, 0.4697], ["N", 0.5, 0.3333, 0.4697], ["N", 0.6667, 0.6667, 0.4697], ["N", 0.8333, 1.0, 0.4697], ["N", 0.6667, 0.1667, 0.4697], ["N", 0.8333, 0.5, 0.4697], ["N", 0.0, 0.8333, 0.4697], ["N", 1.0, 0.3333, 0.4697], ["Ga", 0.1667, 0.6667, 0.4283], ["Ga", 0.3333, 1.0, 0.4283], ["Ga", 0.1667, 0.1667, 0.4283], ["Ga", 0.3333, 0.5, 0.4283], ["Ga", 0.5, 0.8333, 0.4283], ["Ga", 0.5, 0.3333, 0.4283], ["Ga", 0.6667, 0.6667, 0.4283], ["Ga", 0.8333, 1.0, 0.4283], ["Ga", 0.6667, 0.1667, 0.4283], ["Ga", 0.8333, 0.5, 0.4283], ["Ga", 0.0, 0.8333, 0.4283], ["Ga", 1.0, 0.3333, 0.4283], ["N", 0.0, 0.5, 0.4148], ["N", 0.1667, 0.8333, 0.4148], ["N", 0.0, 0.0, 0.4148], ["N", 0.1667, 0.3333, 0.4148], ["N", 0.3333, 0.6667, 0.4148], ["N", 0.3333, 0.1667, 0.4148], ["N", 0.5, 0.5, 0.4148], ["N", 0.6667, 0.8333, 0.4148], ["N", 0.5, 0.0, 0.4148], ["N", 0.6667, 0.3333, 0.4148], ["N", 0.8333, 0.6667, 0.4148], ["N", 0.8333, 0.1667, 0.4148], ["Ga", 0.0, 0.5, 0.3734], ["Ga", 0.1667, 0.8333, 0.3734], ["Ga", 0.0, 0.0, 0.3734], ["Ga", 0.1667, 0.3333, 0.3734], ["Ga", 0.3333, 0.6667, 0.3734], ["Ga", 0.3333, 0.1667, 0.3734], ["Ga", 0.5, 0.5, 0.3734], ["Ga", 0.6667, 0.8333, 0.3734], ["Ga", 0.5, 0.0, 0.3734], ["Ga", 0.6667, 0.3333, 0.3734], ["Ga", 0.8333, 0.6667, 0.3734], ["Ga", 0.8333, 0.1667, 0.3734], ["N", 0.1667, 0.6667, 0.3599], ["N", 0.3333, 1.0, 0.3599], ["N", 0.1667, 0.1667, 0.3599], ["N", 0.3333, 0.5, 0.3599], ["N", 0.5, 0.8333, 0.3599], ["N", 0.5, 0.3333, 0.3599], ["N", 0.6667, 0.6667, 0.3599], ["N", 0.8333, 1.0, 0.3599], ["N", 0.6667, 0.1667, 0.3599], ["N", 0.8333, 0.5, 0.3599], ["N", 0.0, 0.8333, 0.3599], ["N", 1.0, 0.3333, 0.3599], ["H", 0.3333, 1.0, 0.3383], ["H", 0.1667, 0.1667, 0.3383], ["H", 0.3333, 0.5, 0.3383], ["H", 0.5, 0.8333, 0.3383], ["H", 0.6667, 0.6667, 0.3383], ["H", 0.6667, 0.1667, 0.3383], ["H", 0.8333, 0.5, 0.3383], ["H", 0.0, 0.8333, 0.3383], ["H", 1.0, 0.3333, 0.3383], ["Ga", 0.9931, 0.4961, 0.005], ["Ga", 0.1618, 0.8333, 0.0075], ["Ga", 0.9894, 0.9995, 0.9967], ["Ga", 0.1653, 0.3364, 0.9939], ["Ga", 0.3347, 0.6663, 0.0043], ["Ga", 0.3332, 0.1655, 0.9995], ["Ga", 0.4936, 0.4903, 0.9968], ["Ga", 0.6606, 0.8291, 0.9991], ["Ga", 0.4971, 0.9979, 0.0004], ["Ga", 0.6653, 0.3324, 0.0013], ["Ga", 0.8374, 0.669, 0.9992], ["Ga", 0.8306, 0.1645, 0.0023], ["N", 0.1632, 0.6655, 0.0147], ["N", 0.331, 0.9985, 0.0141], ["N", 0.1623, 0.1672, 0.0101], ["N", 0.3313, 0.4962, 0.0128], ["N", 0.4986, 0.8334, 0.0155], ["N", 0.4992, 0.3312, 0.0139], ["N", 0.6637, 0.6613, 0.0109], ["N", 0.8252, 0.996, 0.0139], ["N", 0.6624, 0.1635, 0.0141], ["N", 0.8298, 0.5027, 0.015], ["N", 0.9985, 0.8397, 0.0145], ["N", 0.0002, 0.3305, 0.0144], ["Ga", 0.1666, 0.6658, 0.0566], ["Ga", 0.3352, 0.0021, 0.0557], ["Ga", 0.1654, 0.1671, 0.0528], ["Ga", 0.333, 0.4972, 0.0542], ["Ga", 0.5012, 0.8343, 0.0557], ["Ga", 0.5002, 0.3338, 0.0547], ["Ga", 0.6654, 0.6652, 0.0534], ["Ga", 0.8322, 0.9989, 0.0548], ["Ga", 0.6663, 0.1663, 0.0551], ["Ga", 0.8319, 0.5007, 0.0557], ["Ga", 0.9978, 0.8346, 0.0556], ["Ga", 0.0013, 0.3318, 0.0551], ["N", 0.0, 0.5, 0.0684], ["N", 0.1667, 0.8333, 0.0684], ["N", 0.0, 0.0, 0.0684], ["N", 0.1667, 0.3333, 0.0684], ["N", 0.3333, 0.6667, 0.0684], ["N", 0.3333, 0.1667, 0.0684], ["N", 0.5, 0.5, 0.0684], ["N", 0.6667, 0.8333, 0.0684], ["N", 0.5, 0.0, 0.0684], ["N", 0.6667, 0.3333, 0.0684], ["N", 0.8333, 0.6667, 0.0684], ["N", 0.8333, 0.1667, 0.0684], ["Ga", 0.0, 0.5, 0.1098], ["Ga", 0.1667, 0.8333, 0.1098], ["Ga", 0.0, 0.0, 0.1098], ["Ga", 0.1667, 0.3333, 0.1098], ["Ga", 0.3333, 0.6667, 0.1098], ["Ga", 0.3333, 0.1667, 0.1098], ["Ga", 0.5, 0.5, 0.1098], ["Ga", 0.6667, 0.8333, 0.1098], ["Ga", 0.5, 0.0, 0.1098], ["Ga", 0.6667, 0.3333, 0.1098], ["Ga", 0.8333, 0.6667, 0.1098], ["Ga", 0.8333, 0.1667, 0.1098], ["N", 0.1667, 0.6667, 0.1233], ["N", 0.3333, 1.0, 0.1233], ["N", 0.1667, 0.1667, 0.1233], ["N", 0.3333, 0.5, 0.1233], ["N", 0.5, 0.8333, 0.1233], ["N", 0.5, 0.3333, 0.1233], ["N", 0.6667, 0.6667, 0.1233], ["N", 0.8333, 1.0, 0.1233], ["N", 0.6667, 0.1667, 0.1233], ["N", 0.8333, 0.5, 0.1233], ["N", 0.0, 0.8333, 0.1233], ["N", 1.0, 0.3333, 0.1233], ["Ga", 0.1667, 0.6667, 0.1647], ["Ga", 0.3333, 1.0, 0.1647], ["Ga", 0.1667, 0.1667, 0.1647], ["Ga", 0.3333, 0.5, 0.1647], ["Ga", 0.5, 0.8333, 0.1647], ["Ga", 0.5, 0.3333, 0.1647], ["Ga", 0.6667, 0.6667, 0.1647], ["Ga", 0.8333, 1.0, 0.1647], ["Ga", 0.6667, 0.1667, 0.1647], ["Ga", 0.8333, 0.5, 0.1647], ["Ga", 0.0, 0.8333, 0.1647], ["Ga", 1.0, 0.3333, 0.1647], ["N", 0.0, 0.5, 0.1782], ["N", 0.1667, 0.8333, 0.1782], ["N", 0.0, 0.0, 0.1782], ["N", 0.1667, 0.3333, 0.1782], ["N", 0.3333, 0.6667, 0.1782], ["N", 0.3333, 0.1667, 0.1782], ["N", 0.5, 0.5, 0.1782], ["N", 0.6667, 0.8333, 0.1782], ["N", 0.5, 0.0, 0.1782], ["N", 0.6667, 0.3333, 0.1782], ["N", 0.8333, 0.6667, 0.1782], ["N", 0.8333, 0.1667, 0.1782], ["Ga", 0.0, 0.5, 0.2196], ["Ga", 0.1667, 0.8333, 0.2196], ["Ga", 0.0, 0.0, 0.2196], ["Ga", 0.1667, 0.3333, 0.2196], ["Ga", 0.3333, 0.6667, 0.2196], ["Ga", 0.3333, 0.1667, 0.2196], ["Ga", 0.5, 0.5, 0.2196], ["Ga", 0.6667, 0.8333, 0.2196], ["Ga", 0.5, 0.0, 0.2196], ["Ga", 0.6667, 0.3333, 0.2196], ["Ga", 0.8333, 0.6667, 0.2196], ["Ga", 0.8333, 0.1667, 0.2196], ["N", 0.1667, 0.6667, 0.2331], ["N", 0.3333, 1.0, 0.2331], ["N", 0.1667, 0.1667, 0.2331], ["N", 0.3333, 0.5, 0.2331], ["N", 0.5, 0.8333, 0.2331], ["N", 0.5, 0.3333, 0.2331], ["N", 0.6667, 0.6667, 0.2331], ["N", 0.8333, 1.0, 0.2331], ["N", 0.6667, 0.1667, 0.2331], ["N", 0.8333, 0.5, 0.2331], ["N", 0.0, 0.8333, 0.2331], ["N", 1.0, 0.3333, 0.2331], ["H", 0.3333, 1.0, 0.2546], ["H", 0.1667, 0.1667, 0.2546], ["H", 0.3333, 0.5, 0.2546], ["H", 0.5, 0.8333, 0.2546], ["H", 0.6667, 0.6667, 0.2546], ["H", 0.6667, 0.1667, 0.2546], ["H", 0.8333, 0.5, 0.2546], ["H", 0.0, 0.8333, 0.2546], ["H", 1.0, 0.3333, 0.2546], ["N", 0.0629, 0.9058, 0.8163], ["O", 0.8431, 0.1869, 0.815], ["Al", 0.8669, 0.0717, 0.9367], ["O", 0.1982, 0.6429, 0.7502], ["Si", 0.9999, 0.9395, 0.8474], ["Al", 0.7896, 0.9947, 0.8134], ["O", 0.9521, 0.3819, 0.8695], ["O", 0.5149, 0.5466, 0.6286], ["O", 0.7885, 0.7541, 0.9191], ["O", 0.2222, 0.4228, 0.8901], ["Al", 0.3441, 0.3787, 0.745], ["Al", 0.1194, 0.0679, 0.9056], ["Al", 0.3503, 0.953, 0.6555], ["O", 0.2281, 0.3461, 0.6283], ["O", 0.9095, 0.7098, 0.9632], ["Si", 0.8118, 0.3245, 0.6431], ["O", 0.5591, 0.6257, 0.7922], ["Si", 0.4714, 0.819, 0.9518], ["Si", 0.6536, 0.5501, 0.7932], ["Al", 0.4218, 0.5041, 0.8115], ["N", 0.3332, 0.136, 0.8128], ["Si", 0.4119, 0.2883, 0.9417], ["O", 0.5941, 0.1789, 0.826], ["Al", 0.9437, 0.7588, 0.7156], ["Al", 0.5102, 0.973, 0.8353], ["Al", 0.1175, 0.4892, 0.7302], ["O", 0.0586, 0.6394, 0.8363], ["Si", 0.7187, 0.973, 0.7106], ["N", 0.6662, 0.3178, 0.6304], ["N", 0.5194, 0.3861, 0.8106], ["N", 0.6721, 0.3186, 0.7205], ["O", 0.9453, 0.3786, 0.7393], ["Si", 0.848, 0.3397, 0.9525], ["Al", 0.1659, 0.3166, 0.9204], ["O", 0.3218, 0.6846, 0.9646], ["O", 0.2367, 0.9199, 0.7728], ["O", 0.4643, 0.2643, 0.8642], ["O", 0.7883, 0.16, 0.6346], ["Al", 0.9166, 0.807, 0.7888], ["O", 0.7108, 0.3497, 0.8798], ["O", 0.0208, 0.6825, 0.7801], ["O", 0.4799, 0.9601, 0.9624], ["O", 0.0138, 0.007, 0.6317], ["Si", 0.6046, 0.9063, 0.8933], ["O", 0.1099, 0.8006, 0.7279], ["O", 0.3082, 0.3769, 0.7848], ["Si", 0.1446, 0.7506, 0.757], ["Si", 0.3717, 0.2675, 0.7897], ["Al", 0.6796, 0.7026, 0.6452], ["O", 0.6687, 0.8468, 0.6298], ["O", 0.8927, 0.9929, 0.8408], ["O", 0.0095, 0.8942, 0.6819], ["O", 0.1592, 0.8769, 0.635], ["O", 0.8475, 0.1918, 0.9619], ["Si", 0.7358, 0.4338, 0.6932], ["Al", 0.7978, 0.8824, 0.7485], ["O", 0.8567, 0.4066, 0.8154], ["Al", 0.7284, 0.7112, 0.8847], ["N", 0.4818, 0.1164, 0.6722], ["Si", 0.7806, 0.2654, 0.7378], ["O", 0.1567, 0.0677, 0.7235], ["O", 0.275, 0.8051, 0.676], ["N", 0.6936, 0.2436, 0.7706], ["Al", 0.9627, 0.347, 0.8352], ["O", 0.9886, 0.4823, 0.9655], ["O", 0.1396, 0.4115, 0.8333], ["O", 0.6248, 0.5337, 0.88], ["O", 0.1496, 0.5039, 0.6912], ["O", 0.7127, 0.3376, 0.9642], ["Si", 0.0044, 0.8691, 0.6456], ["N", 0.3134, 0.621, 0.6357], ["N", 0.5838, 0.4055, 0.6757], ["O", 0.3581, 0.4519, 0.674], ["O", 0.4234, 0.0329, 0.7295], ["O", 0.8728, 0.3439, 0.9196], ["O", 0.2026, 0.3834, 0.7295], ["O", 0.9089, 0.7927, 0.8677], ["N", 0.7189, 0.1195, 0.7191], ["O", 0.1906, 0.8069, 0.8799], ["Al", 0.1871, 0.3611, 0.6913], ["O", 0.4814, 0.9558, 0.6304], ["O", 0.8812, 0.7815, 0.7498], ["Si", 0.5837, 0.3771, 0.8865], ["O", 0.9616, 0.4397, 0.6303], ["O", 0.1624, 0.6186, 0.9197], ["O", 0.4534, 0.8093, 0.9159], ["N", 0.9189, 0.9653, 0.9593], ["O", 0.2769, 0.6579, 0.8632], ["O", 0.2661, 0.2252, 0.921], ["O", 0.6608, 0.4888, 0.7633], ["Al", 0.2856, 0.0461, 0.7398], ["Si", 0.2071, 0.7497, 0.8478], ["Si", 0.9081, 0.8252, 0.9424], ["O", 0.8196, 0.3674, 0.676], ["Si", 0.0373, 0.0469, 0.701], ["O", 0.6399, 0.8523, 0.7349], ["O", 0.5283, 0.9609, 0.8718], ["O", 0.4769, 0.48, 0.722], ["Si", 0.3514, 0.4924, 0.6395], ["N", 0.3877, 0.2366, 0.7558], ["O", 0.9209, 0.585, 0.8971], ["Al", 0.2852, 0.7319, 0.8983], ["O", 0.8414, 0.9262, 0.7849], ["O", 0.6155, 0.9398, 0.8152], ["N", 0.8516, 0.7215, 0.6354], ["O", 0.0551, 0.891, 0.9201], ["Si", 0.2318, 0.9572, 0.8083], ["O", 0.0147, 0.1471, 0.9132], ["N", 0.8028, 0.6478, 0.8099], ["Al", 0.5879, 0.3169, 0.7528], ["Al", 0.2295, 0.643, 0.6663], ["Al", 0.0159, 0.7607, 0.8922], ["Si", 0.4848, 0.2441, 0.8317], ["Si", 0.5205, 0.5052, 0.6894], ["O", 0.6365, 0.7975, 0.8782], ["O", 0.6435, 0.9364, 0.68], ["O", 0.8396, 0.5943, 0.7018], ["Si", 0.5227, 0.2597, 0.6523], ["O", 0.3842, 0.2085, 0.6325], ["O", 0.5297, 0.323, 0.918], ["O", 0.6177, 0.664, 0.6797], ["O", 0.1228, 0.0368, 0.8697], ["O", 0.5967, 0.7968, 0.9621], ["Al", 0.5584, 0.1196, 0.7063], ["N", 0.1646, 0.3793, 0.9554], ["O", 0.0924, 0.1887, 0.6832], ["Si", 0.7386, 0.2464, 0.8035], ["O", 0.394, 0.5214, 0.8456], ["N", 0.8817, 0.988, 0.7161], ["O", 0.4532, 0.4279, 0.9599], ["O", 0.3735, 0.1586, 0.9624], ["Al", 0.1609, 0.538, 0.95], ["Si", 0.8698, 0.4242, 0.8911], ["Al", 0.6439, 0.9812, 0.6457], ["O", 0.7181, 0.0082, 0.9154], ["Si", 0.2483, 0.4873, 0.8591], ["Al", 0.9296, 0.5916, 0.8107], ["N", 0.3162, 0.8876, 0.8277]]}, "structure_after_r2scan": {"lattice_angstrom": [[9.567, 5.524, 0.0], [-9.567, 5.524, 0.0], [0.0, 0.0, 47.318]], "sites_fractional": [["Ga", 0.9971, 0.496, 0.5932], ["Ga", 0.1666, 0.8405, 0.5941], ["Ga", 0.0035, 0.0041, 0.5935], ["Ga", 0.1722, 0.334, 0.5917], ["Ga", 0.332, 0.6662, 0.5963], ["Ga", 0.3389, 0.1753, 0.595], ["Ga", 0.5055, 0.5064, 0.5888], ["Ga", 0.6675, 0.8354, 0.5905], ["Ga", 0.4985, 0.9977, 0.5916], ["Ga", 0.665, 0.3347, 0.5918], ["Ga", 0.8408, 0.6738, 0.5955], ["Ga", 0.8318, 0.1672, 0.5928], ["N", 0.1659, 0.6695, 0.5822], ["N", 0.3342, 0.0042, 0.5804], ["N", 0.1708, 0.1668, 0.5794], ["N", 0.3359, 0.5058, 0.5782], ["N", 0.4965, 0.8292, 0.579], ["N", 0.5012, 0.3375, 0.5783], ["N", 0.6749, 0.6722, 0.5787], ["N", 0.8365, 0.0043, 0.5797], ["N", 0.6661, 0.1646, 0.5784], ["N", 0.835, 0.5047, 0.5797], ["N", 0.0031, 0.8373, 0.5791], ["N", 0.002, 0.3307, 0.5795], ["Ga", 0.1671, 0.6675, 0.5394], ["Ga", 0.3329, 0.0007, 0.5387], ["Ga", 0.1676, 0.1663, 0.5384], ["Ga", 0.3333, 0.5015, 0.5377], ["Ga", 0.4985, 0.8318, 0.5381], ["Ga", 0.4996, 0.3329, 0.5376], ["Ga", 0.6692, 0.6678, 0.5377], ["Ga", 0.8347, 0.0014, 0.5382], ["Ga", 0.6666, 0.1662, 0.5378], ["Ga", 0.8337, 0.5016, 0.5386], ["Ga", 0.0001, 0.8334, 0.5384], ["Ga", 0.0002, 0.3327, 0.5382], ["N", 0.0, 0.5, 0.5246], ["N", 0.1667, 0.8333, 0.5246], ["N", 0.0, 0.0, 0.5246], ["N", 0.1667, 0.3333, 0.5246], ["N", 0.3333, 0.6667, 0.5246], ["N", 0.3333, 0.1667, 0.5246], ["N", 0.5, 0.5, 0.5246], ["N", 0.6667, 0.8333, 0.5246], ["N", 0.5, 0.0, 0.5246], ["N", 0.6667, 0.3333, 0.5246], ["N", 0.8333, 0.6667, 0.5246], ["N", 0.8333, 0.1667, 0.5246], ["Ga", 0.0, 0.5, 0.4832], ["Ga", 0.1667, 0.8333, 0.4832], ["Ga", 0.0, 0.0, 0.4832], ["Ga", 0.1667, 0.3333, 0.4832], ["Ga", 0.3333, 0.6667, 0.4832], ["Ga", 0.3333, 0.1667, 0.4832], ["Ga", 0.5, 0.5, 0.4832], ["Ga", 0.6667, 0.8333, 0.4832], ["Ga", 0.5, 0.0, 0.4832], ["Ga", 0.6667, 0.3333, 0.4832], ["Ga", 0.8333, 0.6667, 0.4832], ["Ga", 0.8333, 0.1667, 0.4832], ["N", 0.1667, 0.6667, 0.4697], ["N", 0.3333, 1.0, 0.4697], ["N", 0.1667, 0.1667, 0.4697], ["N", 0.3333, 0.5, 0.4697], ["N", 0.5, 0.8333, 0.4697], ["N", 0.5, 0.3333, 0.4697], ["N", 0.6667, 0.6667, 0.4697], ["N", 0.8333, 1.0, 0.4697], ["N", 0.6667, 0.1667, 0.4697], ["N", 0.8333, 0.5, 0.4697], ["N", 0.0, 0.8333, 0.4697], ["N", 1.0, 0.3333, 0.4697], ["Ga", 0.1667, 0.6667, 0.4283], ["Ga", 0.3333, 1.0, 0.4283], ["Ga", 0.1667, 0.1667, 0.4283], ["Ga", 0.3333, 0.5, 0.4283], ["Ga", 0.5, 0.8333, 0.4283], ["Ga", 0.5, 0.3333, 0.4283], ["Ga", 0.6667, 0.6667, 0.4283], ["Ga", 0.8333, 1.0, 0.4283], ["Ga", 0.6667, 0.1667, 0.4283], ["Ga", 0.8333, 0.5, 0.4283], ["Ga", 0.0, 0.8333, 0.4283], ["Ga", 1.0, 0.3333, 0.4283], ["N", 0.0, 0.5, 0.4148], ["N", 0.1667, 0.8333, 0.4148], ["N", 0.0, 0.0, 0.4148], ["N", 0.1667, 0.3333, 0.4148], ["N", 0.3333, 0.6667, 0.4148], ["N", 0.3333, 0.1667, 0.4148], ["N", 0.5, 0.5, 0.4148], ["N", 0.6667, 0.8333, 0.4148], ["N", 0.5, 0.0, 0.4148], ["N", 0.6667, 0.3333, 0.4148], ["N", 0.8333, 0.6667, 0.4148], ["N", 0.8333, 0.1667, 0.4148], ["Ga", 0.0, 0.5, 0.3734], ["Ga", 0.1667, 0.8333, 0.3734], ["Ga", 0.0, 0.0, 0.3734], ["Ga", 0.1667, 0.3333, 0.3734], ["Ga", 0.3333, 0.6667, 0.3734], ["Ga", 0.3333, 0.1667, 0.3734], ["Ga", 0.5, 0.5, 0.3734], ["Ga", 0.6667, 0.8333, 0.3734], ["Ga", 0.5, 0.0, 0.3734], ["Ga", 0.6667, 0.3333, 0.3734], ["Ga", 0.8333, 0.6667, 0.3734], ["Ga", 0.8333, 0.1667, 0.3734], ["N", 0.1667, 0.6667, 0.3599], ["N", 0.3333, 1.0, 0.3599], ["N", 0.1667, 0.1667, 0.3599], ["N", 0.3333, 0.5, 0.3599], ["N", 0.5, 0.8333, 0.3599], ["N", 0.5, 0.3333, 0.3599], ["N", 0.6667, 0.6667, 0.3599], ["N", 0.8333, 1.0, 0.3599], ["N", 0.6667, 0.1667, 0.3599], ["N", 0.8333, 0.5, 0.3599], ["N", 0.0, 0.8333, 0.3599], ["N", 1.0, 0.3333, 0.3599], ["H", 0.3333, 1.0, 0.3383], ["H", 0.1667, 0.1667, 0.3383], ["H", 0.3333, 0.5, 0.3383], ["H", 0.5, 0.8333, 0.3383], ["H", 0.6667, 0.6667, 0.3383], ["H", 0.6667, 0.1667, 0.3383], ["H", 0.8333, 0.5, 0.3383], ["H", 0.0, 0.8333, 0.3383], ["H", 1.0, 0.3333, 0.3383], ["Ga", 0.9935, 0.4948, 0.0045], ["Ga", 0.1621, 0.8319, 0.0068], ["Ga", 0.9898, 0.9967, 0.9965], ["Ga", 0.1653, 0.3352, 0.9938], ["Ga", 0.3356, 0.6651, 0.0041], ["Ga", 0.3337, 0.1642, 0.9994], ["Ga", 0.4937, 0.4884, 0.9965], ["Ga", 0.6618, 0.8274, 0.9991], ["Ga", 0.4974, 0.9959, 0.9998], ["Ga", 0.6662, 0.3305, 0.0007], ["Ga", 0.8387, 0.6678, 0.9992], ["Ga", 0.8312, 0.1627, 0.0021], ["N", 0.1638, 0.6642, 0.0144], ["N", 0.3318, 0.9971, 0.0139], ["N", 0.1627, 0.1657, 0.0101], ["N", 0.3322, 0.4949, 0.0127], ["N", 0.4995, 0.8321, 0.0154], ["N", 0.5004, 0.33, 0.0137], ["N", 0.6645, 0.6595, 0.0108], ["N", 0.8264, 0.9948, 0.0137], ["N", 0.6628, 0.1615, 0.0139], ["N", 0.8305, 0.501, 0.0148], ["N", 0.9991, 0.8383, 0.0146], ["N", 0.0001, 0.3294, 0.0143], ["Ga", 0.1666, 0.6658, 0.0563], ["Ga", 0.3351, 0.0017, 0.0555], ["Ga", 0.1652, 0.167, 0.0527], ["Ga", 0.333, 0.497, 0.0541], ["Ga", 0.5013, 0.8343, 0.0556], ["Ga", 0.5004, 0.3338, 0.0545], ["Ga", 0.6654, 0.6649, 0.0534], ["Ga", 0.8323, 0.9989, 0.0547], ["Ga", 0.6662, 0.1661, 0.0549], ["Ga", 0.8319, 0.5004, 0.0555], ["Ga", 0.998, 0.8347, 0.0556], ["Ga", 0.0013, 0.3317, 0.055], ["N", 0.0, 0.5, 0.0684], ["N", 0.1667, 0.8333, 0.0684], ["N", 0.0, 0.0, 0.0684], ["N", 0.1667, 0.3333, 0.0684], ["N", 0.3333, 0.6667, 0.0684], ["N", 0.3333, 0.1667, 0.0684], ["N", 0.5, 0.5, 0.0684], ["N", 0.6667, 0.8333, 0.0684], ["N", 0.5, 0.0, 0.0684], ["N", 0.6667, 0.3333, 0.0684], ["N", 0.8333, 0.6667, 0.0684], ["N", 0.8333, 0.1667, 0.0684], ["Ga", 0.0, 0.5, 0.1098], ["Ga", 0.1667, 0.8333, 0.1098], ["Ga", 0.0, 0.0, 0.1098], ["Ga", 0.1667, 0.3333, 0.1098], ["Ga", 0.3333, 0.6667, 0.1098], ["Ga", 0.3333, 0.1667, 0.1098], ["Ga", 0.5, 0.5, 0.1098], ["Ga", 0.6667, 0.8333, 0.1098], ["Ga", 0.5, 0.0, 0.1098], ["Ga", 0.6667, 0.3333, 0.1098], ["Ga", 0.8333, 0.6667, 0.1098], ["Ga", 0.8333, 0.1667, 0.1098], ["N", 0.1667, 0.6667, 0.1233], ["N", 0.3333, 1.0, 0.1233], ["N", 0.1667, 0.1667, 0.1233], ["N", 0.3333, 0.5, 0.1233], ["N", 0.5, 0.8333, 0.1233], ["N", 0.5, 0.3333, 0.1233], ["N", 0.6667, 0.6667, 0.1233], ["N", 0.8333, 1.0, 0.1233], ["N", 0.6667, 0.1667, 0.1233], ["N", 0.8333, 0.5, 0.1233], ["N", 0.0, 0.8333, 0.1233], ["N", 1.0, 0.3333, 0.1233], ["Ga", 0.1667, 0.6667, 0.1647], ["Ga", 0.3333, 1.0, 0.1647], ["Ga", 0.1667, 0.1667, 0.1647], ["Ga", 0.3333, 0.5, 0.1647], ["Ga", 0.5, 0.8333, 0.1647], ["Ga", 0.5, 0.3333, 0.1647], ["Ga", 0.6667, 0.6667, 0.1647], ["Ga", 0.8333, 1.0, 0.1647], ["Ga", 0.6667, 0.1667, 0.1647], ["Ga", 0.8333, 0.5, 0.1647], ["Ga", 0.0, 0.8333, 0.1647], ["Ga", 1.0, 0.3333, 0.1647], ["N", 0.0, 0.5, 0.1782], ["N", 0.1667, 0.8333, 0.1782], ["N", 0.0, 0.0, 0.1782], ["N", 0.1667, 0.3333, 0.1782], ["N", 0.3333, 0.6667, 0.1782], ["N", 0.3333, 0.1667, 0.1782], ["N", 0.5, 0.5, 0.1782], ["N", 0.6667, 0.8333, 0.1782], ["N", 0.5, 0.0, 0.1782], ["N", 0.6667, 0.3333, 0.1782], ["N", 0.8333, 0.6667, 0.1782], ["N", 0.8333, 0.1667, 0.1782], ["Ga", 0.0, 0.5, 0.2196], ["Ga", 0.1667, 0.8333, 0.2196], ["Ga", 0.0, 0.0, 0.2196], ["Ga", 0.1667, 0.3333, 0.2196], ["Ga", 0.3333, 0.6667, 0.2196], ["Ga", 0.3333, 0.1667, 0.2196], ["Ga", 0.5, 0.5, 0.2196], ["Ga", 0.6667, 0.8333, 0.2196], ["Ga", 0.5, 0.0, 0.2196], ["Ga", 0.6667, 0.3333, 0.2196], ["Ga", 0.8333, 0.6667, 0.2196], ["Ga", 0.8333, 0.1667, 0.2196], ["N", 0.1667, 0.6667, 0.2331], ["N", 0.3333, 1.0, 0.2331], ["N", 0.1667, 0.1667, 0.2331], ["N", 0.3333, 0.5, 0.2331], ["N", 0.5, 0.8333, 0.2331], ["N", 0.5, 0.3333, 0.2331], ["N", 0.6667, 0.6667, 0.2331], ["N", 0.8333, 1.0, 0.2331], ["N", 0.6667, 0.1667, 0.2331], ["N", 0.8333, 0.5, 0.2331], ["N", 0.0, 0.8333, 0.2331], ["N", 1.0, 0.3333, 0.2331], ["H", 0.3333, 1.0, 0.2546], ["H", 0.1667, 0.1667, 0.2546], ["H", 0.3333, 0.5, 0.2546], ["H", 0.5, 0.8333, 0.2546], ["H", 0.6667, 0.6667, 0.2546], ["H", 0.6667, 0.1667, 0.2546], ["H", 0.8333, 0.5, 0.2546], ["H", 0.0, 0.8333, 0.2546], ["H", 1.0, 0.3333, 0.2546], ["N", 0.0667, 0.8987, 0.8163], ["O", 0.8481, 0.1798, 0.8137], ["Al", 0.8676, 0.0649, 0.9365], ["O", 0.205, 0.6311, 0.7536], ["Si", 0.0036, 0.9328, 0.8471], ["Al", 0.7946, 0.987, 0.8128], ["O", 0.9477, 0.3628, 0.8688], ["O", 0.5164, 0.5452, 0.6286], ["O", 0.7939, 0.7439, 0.919], ["O", 0.217, 0.4189, 0.8911], ["Al", 0.3498, 0.3777, 0.746], ["Al", 0.1217, 0.0617, 0.9053], ["Al", 0.3529, 0.9512, 0.6556], ["O", 0.2324, 0.3434, 0.6281], ["O", 0.916, 0.7066, 0.9636], ["Si", 0.8104, 0.3198, 0.6429], ["O", 0.5564, 0.6182, 0.7945], ["Si", 0.4734, 0.8146, 0.9516], ["Si", 0.6542, 0.5463, 0.7942], ["Al", 0.421, 0.4921, 0.8133], ["N", 0.3373, 0.1266, 0.8125], ["Si", 0.4126, 0.2852, 0.9414], ["O", 0.597, 0.1695, 0.8261], ["Al", 0.9499, 0.7487, 0.7155], ["Al", 0.5127, 0.9628, 0.835], ["Al", 0.1218, 0.4845, 0.7315], ["O", 0.0614, 0.6295, 0.8361], ["Si", 0.7231, 0.9698, 0.7109], ["N", 0.6653, 0.3145, 0.6303], ["N", 0.5214, 0.3774, 0.8112], ["N", 0.6738, 0.3151, 0.7208], ["O", 0.9477, 0.3756, 0.7394], ["Si", 0.8504, 0.334, 0.9522], ["Al", 0.1646, 0.3097, 0.9206], ["O", 0.3253, 0.68, 0.9645], ["O", 0.2354, 0.9099, 0.7723], ["O", 0.4656, 0.2536, 0.8644], ["O", 0.7873, 0.1562, 0.6344], ["Al", 0.9221, 0.7984, 0.7882], ["O", 0.7099, 0.3356, 0.8804], ["O", 0.0213, 0.6747, 0.7806], ["O", 0.4804, 0.9557, 0.962], ["O", 0.015, 0.0038, 0.6321], ["Si", 0.6061, 0.8966, 0.8932], ["O", 0.1065, 0.7664, 0.7271], ["O", 0.3094, 0.368, 0.786], ["Si", 0.1465, 0.7375, 0.7576], ["Si", 0.375, 0.2604, 0.7902], ["Al", 0.6811, 0.7016, 0.6455], ["O", 0.6686, 0.8445, 0.6299], ["O", 0.8967, 0.9866, 0.8405], ["O", 0.0128, 0.8877, 0.6821], ["O", 0.1592, 0.873, 0.6347], ["O", 0.8481, 0.1854, 0.9617], ["Si", 0.7351, 0.4277, 0.693], ["Al", 0.8056, 0.878, 0.7479], ["O", 0.8581, 0.398, 0.8156], ["Al", 0.7328, 0.7028, 0.8845], ["N", 0.4873, 0.112, 0.6725], ["Si", 0.7828, 0.2617, 0.7379], ["O", 0.1525, 0.0424, 0.7253], ["O", 0.277, 0.8025, 0.6758], ["N", 0.6955, 0.2404, 0.7707], ["Al", 0.966, 0.3382, 0.8343], ["O", 0.9896, 0.4783, 0.9651], ["O", 0.1442, 0.4081, 0.8332], ["O", 0.6306, 0.525, 0.8794], ["O", 0.1558, 0.5005, 0.6924], ["O", 0.7147, 0.3322, 0.9637], ["Si", 0.0057, 0.8653, 0.6458], ["N", 0.3129, 0.6168, 0.636], ["N", 0.5829, 0.3998, 0.6758], ["O", 0.3608, 0.4501, 0.6742], ["O", 0.4252, 0.0236, 0.7296], ["O", 0.8781, 0.3387, 0.9195], ["O", 0.205, 0.3768, 0.7307], ["O", 0.9131, 0.7867, 0.8678], ["N", 0.7228, 0.1162, 0.7193], ["O", 0.1938, 0.8026, 0.8791], ["Al", 0.1934, 0.3571, 0.6926], ["O", 0.4816, 0.9521, 0.6302], ["O", 0.89, 0.7778, 0.7492], ["Si", 0.5852, 0.3676, 0.8864], ["O", 0.959, 0.4354, 0.6299], ["O", 0.1662, 0.626, 0.9204], ["O", 0.4566, 0.8016, 0.9159], ["N", 0.9201, 0.9587, 0.959], ["O", 0.2801, 0.6516, 0.8632], ["O", 0.2669, 0.2209, 0.9209], ["O", 0.6578, 0.487, 0.7637], ["Al", 0.2941, 0.0437, 0.7412], ["Si", 0.2094, 0.7422, 0.8472], ["Si", 0.9128, 0.8194, 0.9422], ["O", 0.8178, 0.36, 0.6759], ["Si", 0.0431, 0.0387, 0.7019], ["O", 0.6464, 0.8474, 0.735], ["O", 0.5264, 0.9478, 0.8717], ["O", 0.4778, 0.4763, 0.722], ["Si", 0.3532, 0.49, 0.6398], ["N", 0.3921, 0.2333, 0.7559], ["O", 0.9243, 0.5748, 0.8949], ["Al", 0.2895, 0.7302, 0.8978], ["O", 0.8473, 0.9186, 0.7845], ["O", 0.6213, 0.9332, 0.8154], ["N", 0.8521, 0.7201, 0.635], ["O", 0.059, 0.8848, 0.9199], ["Si", 0.2342, 0.9478, 0.808], ["O", 0.0159, 0.1396, 0.9133], ["N", 0.8055, 0.6418, 0.81], ["Al", 0.5929, 0.3168, 0.7534], ["Al", 0.2343, 0.6403, 0.6673], ["Al", 0.019, 0.752, 0.8921], ["Si", 0.4872, 0.2342, 0.8318], ["Si", 0.5228, 0.5019, 0.6895], ["O", 0.6394, 0.7879, 0.8785], ["O", 0.6485, 0.9339, 0.6802], ["O", 0.8379, 0.5891, 0.7007], ["Si", 0.5227, 0.2533, 0.6526], ["O", 0.3829, 0.1959, 0.6328], ["O", 0.5301, 0.3172, 0.918], ["O", 0.6195, 0.6605, 0.6798], ["O", 0.1258, 0.0324, 0.8695], ["O", 0.601, 0.7964, 0.962], ["Al", 0.561, 0.1149, 0.7069], ["N", 0.1649, 0.3766, 0.9552], ["O", 0.112, 0.1839, 0.6846], ["Si", 0.7406, 0.2386, 0.8034], ["O", 0.3947, 0.5063, 0.8478], ["N", 0.887, 0.987, 0.7159], ["O", 0.4557, 0.4259, 0.9595], ["O", 0.3729, 0.1559, 0.9624], ["Al", 0.1626, 0.5364, 0.9494], ["Si", 0.871, 0.4126, 0.8902], ["Al", 0.6434, 0.9783, 0.6462], ["O", 0.72, 0.0019, 0.915], ["Si", 0.2491, 0.4806, 0.8598], ["Al", 0.9299, 0.5829, 0.8111], ["N", 0.3195, 0.8772, 0.8267]]}, "definitions": "The barrier for holes is the channel's valence edge less the insulator's, and that for electrons is the insulator's conduction edge less the channel's. By our own rule, the glass's valence edge passes over one filled level for every 20 anions, which in oxides usually puts it 0.2 to 0.7 eV under the highest, and with nitrogen can put it further. Its conduction edge passes over up to as many empty levels that are spread over fewer than ten atoms.", "run_times": ["r²SCAN and HSE06 on the channel's crystal (4 atoms): 11 s on 16 vCPUs (Intel Xeon).", "melt, quench and vibrations of the glass with PET-MAD, 6 runs (124 atoms): 2,225 to 3,241 s each on 4 vCPUs (AMD EPYC).", "r²SCAN relaxation of the glass in the DFT code, 6 runs (124 atoms): 115 to 308 s each on 16 vCPUs (AMD EPYC, Intel Xeon).", "levels of the glass in the DFT code, once with HSE06 and twice with dielectric-dependent PBE0, 6 runs (124 atoms): 202 to 381 s each on 16 vCPUs (AMD EPYC, Intel Xeon).", "melt and quench of the insulator on the channel with PET-MAD, 10 runs (306 atoms): 886 to 4,164 s each on 16 vCPUs (AMD EPYC, Intel Xeon).", "r²SCAN relaxation of the stack in the DFT code, 10 runs (396 atoms): 277 to 1,438 s each on 16 vCPUs (AMD EPYC, Intel Xeon)."]}